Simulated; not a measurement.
{"formula": "TlSbSeS", "space_group": "P-1", "property": "orbital make-up of the electronic states", "method": {"name": "r²SCAN+rVV10, with Löwdin's projections of the states", "program": "our DFT code", "known_error": "In our tests on 61 crystals, our DFT code and VASP agreed within 0.05 eV on a centre and 1 point on a share nine times in ten, but another choice of orbitals often changes a share by 10 to 60% of itself, and typically moves a centre by 0.1 eV, or by 0.3 for an early metal's d and 0.7 for a metal's p."}, "notes": ["Our DFT code projects the states on free atoms' orbitals, made orthogonal by Löwdin's method, and our own script averages over energy, so counts and shares are approximate.", "A shell's centre is the mean energy of the middle 80% of its filled states, over all its element's atoms, and its marks are the means around their 10% and 90% points. Its count includes its share of the bonds, so a formally empty shell has one too.", "Energies are from the valence-band top, and states are counted down to −17 eV. A shell may have gaps between its marks, so its centre is a mean and needn't be a level. Weight in a distant band can pull a mark far out, and the centre too.", "The shares of the highest filled and the lowest empty state are means over any states that are degenerate with them. Those within 0.3 eV can differ, since a flatter band nearby can outweigh that state.", "The rest of the states lies in shells that aren't named, such as most elements' outer s, or in no orbital, as between the atoms.", "These states are calculated without spin–orbit coupling, which would split Sb 5p, Se 4p and Tl 6p.", "The remaining notes are on the crystal's structure and ground state.", "Without spin–orbit coupling, a narrow gap in r²SCAN+rVV10 of a compound of Sb, Te, Hg or Tl can be too wide as well as too narrow."], "structure": {"cell": {"a": 6.14, "b": 6.333, "c": 7.06, "alpha": 72.11, "beta": 59.8, "gamma": 81.96}, "sites": [["Tl", "2i", 0.1156, 0.3692, 0.2161], ["Sb", "2i", 0.3737, 0.0979, 0.7585], ["Se", "2i", 0.2147, 0.839, 0.2501], ["S", "2i", 0.4432, 0.733, 0.6814]], "relaxed_in": "r²SCAN+rVV10", "starting_structure": "a calculated one, made by putting other elements into a structure from the Materials Project or the Crystallography Open Database and relaxing it with the learned potential PET-OMat"}, "values": {"filled_shells": {"Tl 6s": {"electrons_per_atom": 1.9, "centre_eV": -4.44, "lower_mark_eV": -6.1, "upper_mark_eV": -0.9}, "Tl 6p": {"electrons_per_atom": 1.0, "centre_eV": null, "lower_mark_eV": null, "upper_mark_eV": -1.1}, "Sb 5s": {"electrons_per_atom": 1.8, "centre_eV": -8.73, "lower_mark_eV": -13.9, "upper_mark_eV": -2.2}, "Sb 5p": {"electrons_per_atom": 2.5, "centre_eV": null, "lower_mark_eV": null, "upper_mark_eV": -1.5}, "Se 4p": {"electrons_per_atom": 4.5, "centre_eV": -2.22, "lower_mark_eV": -5.6, "upper_mark_eV": -0.7}, "S 3p": {"electrons_per_atom": 4.5, "centre_eV": -2.92, "lower_mark_eV": -6.3, "upper_mark_eV": -0.9}}, "shares_within_0.3_eV_of_the_valence_band_top_percent": {"Se 4p": 48, "S 3p": 18, "Tl 6s": 16, "Sb 5p": 7, "Sb 5s": 5, "Tl 6p": 4, "the rest": 2}, "shares_within_0.3_eV_of_the_conduction_band_bottom_percent": {"Sb 5p": 36, "Se 4p": 17, "Tl 6p": 17, "Sb 5s": 9, "S 3p": 9, "Tl 6s": 1, "the rest": 10}, "shares_of_the_highest_filled_state_percent": {"Se 4p": 61, "Tl 6s": 26, "Tl 6p": 4, "S 3p": 4, "Sb 5s": 2, "Sb 5p": 1, "the rest": 1}, "shares_of_the_lowest_empty_state_percent": {"Sb 5p": 43, "Se 4p": 27, "Tl 6p": 11, "Sb 5s": 9, "Tl 6s": 1, "S 3p": 1, "the rest": 9}}, "ground_state": {"method": "r²SCAN+rVV10", "program": "our DFT code", "energy_above_hull_meV_per_atom": 15, "magnetic_order": "none"}, "repeats": [{"of": "the analysis of the shells", "report": ["Where the record gives no value, any figure that this repeat has for it isn't a value either.", "Our own script projected VASP's r²SCAN+rVV10 states of our DFT code's structure on free atoms' orbitals, made orthogonal by Löwdin's method, so counts and shares are approximate.", "Filled states per atom, of the shells that this analysis covers, with their centre, and in brackets their mean energies around the 10% and the 90% mark: Tl 6s, 1.9 electrons at −4.44 eV (−6.07 to −0.88); Tl 6p, 1.0 electrons at −4.50 eV (−13.37 to −1.09); Sb 5s, 1.8 electrons at −8.69 eV (−13.87 to −2.12); Sb 5p, 2.5 electrons at −4.17 eV (−11.36 to −1.51); Se 4p, 4.5 electrons at −2.22 eV (−5.62 to −0.71); S 3p, 4.5 electrons at −2.92 eV (−6.29 to −0.92).", "Energies are from the valence-band top, and states are counted down to −17 eV. A shell may have gaps between its marks, and a little weight in a distant band can pull either one far out."]}, {"of": "the analysis of the band edges", "report": ["Where the record gives no value, any figure that this repeat has for it isn't a value either.", "Our own script projected VASP's r²SCAN+rVV10 states of our DFT code's structure on free atoms' orbitals, made orthogonal by Löwdin's method, so counts and shares are approximate.", "States within 0.3 eV of the valence-band top: 48% Se 4p, 18% S 3p, 16% Tl 6s, 7% Sb 5p, 5% Sb 5s and 4% Tl 6p. The highest filled state itself is 61% Se 4p, 26% Tl 6s, 4% Tl 6p, 4% S 3p, 2% Sb 5s and 1% Sb 5p.", "States within 0.3 eV of the conduction-band bottom: 36% Sb 5p, 17% Tl 6p, 17% Se 4p, 10% Sb 5s, 9% S 3p, 1% Tl 6s and 10% in other orbitals. The lowest empty state itself is 43% Sb 5p, 26% Se 4p, 11% Tl 6p, 9% Sb 5s, 1% Tl 6s, 1% S 3p and 9% in other orbitals.", "The analysis covers only Tl 6s, Tl 6p, Sb 5s, Sb 5p, Se 4p and S 3p, so any other shell counts among the other orbitals, however large its part."]}], "notes_on_the_results": {"notes": ["Part of Tl 6p lies far down, among the s bands, which pull its lower mark down to −13.4 eV, and can pull its centre too, which comes out at −4.55 eV, so neither is given as a value.", "Part of Sb 5p lies far down, among the s bands, which pull its lower mark down to −11.4 eV, and can pull its centre too, which comes out at −4.17 eV, so neither is given as a value."]}, "run_times": {"this_property": ["Our DFT code, r²SCAN+rVV10 single point with density of states (8 atoms, 150 k-points, 900-point k-mesh for the density of states): 58 s on 16 vCPUs (Intel Xeon)."]}}